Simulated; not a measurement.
{"formula": "Zn3P2S8", "space_group": "P-4n2", "property": "large polarons", "method": {"name": "r²SCAN, by Fröhlich's model and Feynman's solution of it, from the band masses, the Born charges and the vibrations at Γ", "program": "dft", "known_error": "In our tests on six simple semiconductors and halides, the electrons' coupling lay within 20% of the value that follows from measurements in five (listed by Devreese, arXiv:cond-mat/0004497) and was half of it in CuCl (whose measured phonon we took from memory), and holes, edges of d or f bands and compounds of Pb, Bi or Po weren't tested."}, "notes": ["Masses are in electron masses, at the polar phonons' energy from each band edge, and α is the Fröhlich coupling. The model leaves out short-range forces, which can trap a carrier whatever its α.", "The remaining notes are on the crystal's structure and ground state.", "The gap in r²SCAN is typically 20 to 30% too narrow, by our tests."], "values": {"electron_frohlich_coupling": 1.83, "electron_polaron_binding_meV": 59, "electron_polaron_mass_m_e": 1.8, "hole_frohlich_coupling": 1.69, "hole_polaron_binding_meV": 54, "hole_polaron_mass_m_e": 1.5, "mean_longitudinal_polar_phonon_meV": 31}, "structure": {"cell": {"a": 7.833, "c": 9.096}, "sites": [["Zn", "2a", 0, 0, 0], ["Zn", "4h", 0, 0.5, 0.0154], ["P", "4f", 0.2423, 0.2577, 0.25], ["S", "8i", 0.0235, 0.7485, 0.8622], ["S", "8i", 0.0312, 0.237, 0.3749]], "relaxed_in": "r²SCAN", "starting_structure": "a measured one from the Crystallography Open Database"}, "ground_state": {"method": "r²SCAN", "program": "dft", "energy_above_hull_meV_per_atom": 0, "magnetic_order": "none"}, "notes_on_the_results": {"notes": ["ε∞ is 5.21 and ε₀ is 8.43, and 1/ε∞ − 1/ε₀, as a mean over directions, is 0.0729. The longitudinal polar modes that screen most lie between 12 and 69 meV. One mean stands for them only roughly.", "Electrons, at Γ: the conductivity mass is 1.2, and α uses ⟨√m⟩² = 1.3. Summed over the polar modes, α is 1.83, and with a mean phonon of 31 meV the length √(ħ/2mω) is 9.7 Å. The polaron is bound by 58.5 meV, and its mass is 1.8. With the band's anisotropy, the coupling is taken to add to the polaron's mass as α = 2.07 would in a round band.", "Holes, at Γ: the conductivity mass is 1.1, and α uses ⟨√m⟩² = 1.1. Summed over the polar modes, α is 1.69, and with a mean phonon of 31 meV the length √(ħ/2mω) is 10.5 Å. The polaron is bound by 53.8 meV, and its mass is 1.5."]}, "run_times": {"this_property": ["r²SCAN DFPT Γ-point phonons, permittivity and Born charges with their ground state (26 atoms, 36 k-points, further k-points of its own for the field's response): 1.7 min on 16 vCPUs (AMD EPYC).", "r²SCAN single point with band energies (26 atoms, 3×3×3 k-mesh, bands at 49 k-points): 19 s on 16 vCPUs (AMD EPYC).", "Together these used 33 vCPU-minutes."]}}